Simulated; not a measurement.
{"formula": "RbEr(SeO3)Cl2", "space_group": "P2_1/c", "property": "electric field gradients and quadrupole couplings", "method": {"name": "r²SCAN", "program": "our DFT code", "known_error": "In our tests on 74 crystals, 83 quadrupole couplings of various elements lay typically 10% from the measured ones, and within 25% four times in five, though small ones can be far off."}, "notes": ["The gradients are for atoms at rest. Vzz is the tensor's principal value of largest size. A coupling is the size of eQVzz/h, for the isotope's tabulated quadrupole moment Q (Stone, IAEA, INDC(NDS)-0833, 2021). A site's number counts its element's sites in the structure's order.", "Any hyperfine field from the 4f moments of Er is left out.", "The remaining notes are on the crystal's structure and ground state.", "Er is calculated as trivalent, with its 4f electrons held in the core, so their moment and levels are left out. Its PAW file is pslibrary's, regenerated with an added f projector that was set by agreement with VASP.", "The gap in r²SCAN is usually too narrow, but the 4f levels that are left out, above all Pr's and Tb's, can really lie inside a wide gap, and make the real one narrower still."], "caution": "Some of these results are doubtful; see the notes after them.", "structure": {"cell": {"a": 6.533, "b": 6.915, "c": 17.371, "beta": 104.96}, "sites": [["Rb", "4e", 0.2368, 0.1975, 0.0595], ["Er", "4e", 0.1371, 0.6494, 0.2591], ["Se", "4e", 0.3691, 0.154, 0.2945], ["Cl", "4e", 0.1036, 0.6569, 0.1059], ["Cl", "4e", 0.2417, 0.6321, 0.4151], ["O", "4e", 0.1803, 0.1742, 0.7562], ["O", "4e", 0.1859, 0.527, 0.7648], ["O", "4e", 0.4922, 0.6462, 0.274]], "relaxed_in": "r²SCAN", "starting_structure": "a calculated one from the Materials Project"}, "values": {"sites": {"Rb": {"Vzz_1e21_V_per_m2": 3.79, "asymmetry": 0.82, "isotope": "87Rb", "quadrupole_coupling_size_MHz": 12.2, "highest_NQR_line_MHz": 6.76}, "Er": {"Vzz_1e21_V_per_m2": null}, "Se": {"Vzz_1e21_V_per_m2": -35.7, "asymmetry": 0.14}, "Cl1": {"Vzz_1e21_V_per_m2": 2.91, "asymmetry": 0.32, "Vzz_axis": "towards a neighbouring Er", "isotope": "35Cl", "quadrupole_coupling_size_MHz": 5.75, "highest_NQR_line_MHz": 2.93}, "Cl2": {"Vzz_1e21_V_per_m2": 3.22, "asymmetry": 0.68, "Vzz_axis": "towards a neighbouring Er", "isotope": "35Cl", "quadrupole_coupling_size_MHz": 6.36, "highest_NQR_line_MHz": 3.42}, "O1": {"Vzz_1e21_V_per_m2": 13.3, "asymmetry": 0.1, "isotope": "17O", "quadrupole_coupling_size_MHz": 8.21, "highest_NQR_line_MHz": 2.46}, "O2": {"Vzz_1e21_V_per_m2": 13.3, "asymmetry": 0.14, "isotope": "17O", "quadrupole_coupling_size_MHz": 8.24, "highest_NQR_line_MHz": 2.46}, "O3": {"Vzz_1e21_V_per_m2": 13.5, "asymmetry": 0.15, "isotope": "17O", "quadrupole_coupling_size_MHz": 8.39, "highest_NQR_line_MHz": 2.5}}}, "ground_state": {"method": "r²SCAN", "program": "our DFT code", "energy_above_hull_meV_per_atom": 0, "magnetic_order_without_4f_moments": "none"}, "notes_on_the_results": {"notes": ["In 10²¹ V/m², Vzz comes out as +11.8 (asymmetry 0.54) at Er. That isn't given as a value, since the 4f electrons are frozen as a round shell, which leaves out their own gradient.", "By Löwdin's projections, Cl1's p orbital along the axis of Vzz holds 1.82 electrons, and the two across it 1.90 each on average; Cl2's p orbital along the axis of Vzz holds 1.83 electrons, and the two across it 1.91 each on average. These counts move charge from anions to cations, so they compare only between sites with like neighbours, and to about 0.03 electron. In our tests an imbalance of under 0.2 electron followed the gradient poorly.", "Where the asymmetry is near 1, Vzz's sign and axis say little."]}, "run_times": {"this_property": ["Our DFT code, r²SCAN single point with electric field gradients (32 atoms, 60 k-points): 26 s on 16 vCPUs (AMD EPYC).", "Our DFT code, r²SCAN single point (32 atoms, 60 k-points): 36 s on 16 vCPUs (AMD EPYC).", "Together these used 17 vCPU-minutes."]}}